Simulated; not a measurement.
{"formula": "ScPd14Te", "space_group": "P4/mmm", "property": "Bader charges", "method": {"name": "r²SCAN, with Bader's analysis of the density", "program": "our DFT code", "known_error": "In our tests on over 100 crystals, our DFT code's and VASP's mean charges of an element differed by 0.01 e in the median, and by about 0.3 e at most, in perchlorates, where our DFT code's match a calculation with all the electrons."}, "notes": ["Sites are numbered by element in the order of the structure's list, and are given only where an element's atoms differ by 0.05 e or more.", "A Bader charge is not an oxidation state: in a salt it's usually smaller, and in an alloy it also counts how the atoms share the space.", "Our own script averages the atoms' charges, and gives any maximum of the density on a bond between two like atoms of a non-metal or metalloid to those atoms.", "Electrons between the atoms, as in an electride, count as an atom's unless the density has a maximum there.", "The values leave out spin–orbit coupling."], "values": {"mean_charges_e": {"Sc": 1.66, "Pd": -0.15, "Te": 0.44}, "charges_of_unlike_sites_e": {"Pd1": -0.04, "Pd2": -0.05, "Pd3": -0.04, "Pd4": -0.28, "Pd5": -0.17}, "mean_basin_volumes_Å3": {"Sc": 9.8, "Pd": 15.7, "Te": 17.8}}, "structure": {"cell": {"a": 5.627, "c": 7.827}, "sites": [["Sc", "1a", 0, 0, 0], ["Pd", "1b", 0, 0, 0.5], ["Pd", "1d", 0.5, 0.5, 0.5], ["Pd", "2e", 0, 0.5, 0.5], ["Pd", "2f", 0, 0.5, 0], ["Pd", "8r", 0.2486, 0.2486, 0.2512], ["Te", "1c", 0.5, 0.5, 0]], "relaxed_in": "r²SCAN", "starting_structure": "a calculated one from the Alexandria database"}, "ground_state": {"method": "r²SCAN", "program": "our DFT code", "energy_above_hull_meV_per_atom": 34, "magnetic_order": "none"}, "run_times": {"this_property": ["Our DFT code, r²SCAN single point with Bader charges (16 atoms, 864 k-points): 52 s on 16 vCPUs (Intel Xeon)."]}}